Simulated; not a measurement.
{"formula": "Hf3Zr3MnSn2", "space_group": "P-62m", "property": "magnetic ground state among collinear orders", "method": {"name": "r²SCAN", "program": "dft", "known_error": "On metals of V to Ni other than oxides and halides in our tests, it told rightly whether a magnet has a net moment or is an antiferromagnet in 82 of 96, made strong magnets' net moments 14% too large on average, and gave moments to 13 of 22 that have no magnetic order. Its competing phases and elements may have used any of our builds. Put on one zero, their energies agreed within 0.13 meV per atom in nine of ten, but about one magnetic run in fifty ended in another state."}, "notes": ["The moments are spins alone, and a site's is that within a sphere whose radius is about 0.4 of its atom's shortest bond.", "The values with spin–orbit coupling rest on a further run, with no atom moved and the spins started along c. All the others leave it out.", "Plain r²SCAN's moments in the antiferromagnetic metals that we tested were about right where the measured ones are large, but 1 to 2 μB too high where those are about 2 μB or less. Plain r²SCAN also gives moments, small or large, to many metals that have no magnetic order."], "caution": "Some of these results are doubtful; see the notes after them.", "values": {"magnetic_order": "antiferromagnetic", "kind_of_order_is_decided_in_this_method": true, "net_moment_μB_per_formula_unit": 0.0, "site_moments_μB": {"Hf": [0.04, -0.04], "Zr": [0.13, -0.13, 0.11, -0.11], "Mn": [2.6, -2.6]}, "with_spin_orbit": {"sizes_of_spin_moments_μB": {"Mn": 2.58}}, "without_it_on_the_same_k_points": {"sizes_of_spin_moments_μB": {"Mn": 2.59}}, "list_of_orders": [{"order": "parallel spins", "energy_meV_per_magnetic_atom": 0}, {"order": "spins opposed in none of the Mn–Mn pairs at 3.67 Å and 1/3 at 7.81 Å", "energy_meV_per_magnetic_atom": 7.4}, {"order": "the ground state's order (spins opposed in none of the Mn–Mn pairs at 3.67 Å and 2/3 at 7.81 Å)", "energy_meV_per_magnetic_atom": 18.3}, {"order": "spins opposed in half of the Mn–Mn pairs at 3.67 Å and 2/3 at 7.81 Å", "energy_meV_per_magnetic_atom": 63}, {"order": "spins opposed in all of the Mn–Mn pairs at 3.67 Å and 2/3 at 7.81 Å", "energy_meV_per_magnetic_atom": 123}]}, "structure": {"cell": {"a": 7.899, "c": 3.565}, "sites": [["Hf", "3f", 0.3894, 0, 0], ["Zr", "3g", 0.7533, 0, 0.5], ["Mn", "1a", 0, 0, 0], ["Sn", "2d", "1/3", "2/3", 0.5]], "relaxed_in": "r²SCAN", "starting_structure": "a calculated one from the Open Quantum Materials Database"}, "ground_state": {"method": "r²SCAN", "program": "dft", "energy_above_hull_meV_per_atom": 95}, "notes_on_the_results": {"notes": ["By their coarse meshes of k-points, the list's energies can be several meV off.", "Spins are parallel out to 7.13 Å, and opposed in 2/3 of the Mn–Mn pairs at 7.90 Å and in 2/3 at 8.67 Å. The spins form alternating (100) layers, 6.8 Å apart.", "This is the lowest state found from eight collinear starts. The list's distances and energies, per Mn, are from rougher runs with fewer k-points, on the structure relaxed from parallel spins. With the two compared states relaxed and with the full k-points, this state lies 4.2 meV per Mn below parallel spins. The list leaves out further states, from +98 up.", "In its magnetic order, a distortion shifts atoms by up to 0.02 Å, which is averaged out in the structure that is given."]}}